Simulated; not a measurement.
{"formula": "Ba2Fe3F10", "space_group": "P2_1/c", "property": "band gap and magnetic moments under pressure", "method": {"name": "r²SCAN+U (U = 2.5 eV on Fe), from cells of slightly less and more volume with the shape and atoms relaxed, at 0 K", "program": "dft", "known_error": "In our tests of r²SCAN on nine mostly stiff crystals without moments, the gap's dE/d ln V was on average 1.0 eV from the measured one and its dE/dP 7 meV per GPa, though a soft crystal's error per GPa can be many times that, and those tests say nothing of a magnet's slopes."}, "notes": ["The remaining notes are on the crystal's structure and ground state.", "In our tests on five chlorides and bromides, the gap in r²SCAN with a U was up to 1.5 eV too narrow. We have tested no fluoride, whose gap may be several eV too narrow.", "r²SCAN+U can choose the wrong magnetic order, or give one to a crystal that really has none."], "caution": "Some of these results are doubtful; see the notes after them.", "values": {"gap_slope_with_pressure_meV_per_GPa": null, "gap_slope_with_log_volume_eV": null, "least_direct_gap_slope_with_log_volume_eV": null, "log_moment_slope_with_log_volume": 0.03, "hydrostatic_bulk_modulus_GPa": 65.4}, "structure": {"cell": {"a": 7.893, "b": 6.265, "c": 18.545, "beta": 111.46}, "sites": [["Ba", "4e", 0.188, 0.0022, 0.284], ["Ba", "4e", 0.2165, 0.0172, 0.613], ["Fe", "4e", 0.0413, 0.007, 0.9226], ["Fe", "4e", 0.482, 0.0074, 0.822], ["Fe", "4e", 0.4925, 0.7426, 0.9988], ["F", "4e", 0.0068, 0.752, 0.6587], ["F", "4e", 0.0159, 0.7212, 0.507], ["F", "4e", 0.0459, 0.7242, 0.3508], ["F", "4e", 0.2246, 0.072, 0.7629], ["F", "4e", 0.2498, 0.0502, 0.1389], ["F", "4e", 0.3058, 0.0078, 0.482], ["F", "4e", 0.318, 0.0079, 0.9779], ["F", "4e", 0.4456, 0.7439, 0.2405], ["F", "4e", 0.4665, 0.737, 0.8865], ["F", "4e", 0.4876, 0.2227, 0.3898]], "relaxed_in": "r²SCAN+U (U = 2.5 eV on Fe)", "starting_structure": "a calculated one from the Materials Project"}, "ground_state": {"method": "r²SCAN+U", "program": "dft", "energy_above_hull_meV_per_atom": 0, "band_gap_eV": 3.05, "magnetic_order": "antiferromagnetic"}, "notes_on_the_results": {"notes": ["With 2% less and more volume (steps of 0.02 in ln V), and the shape and atoms relaxed, in the same magnetic order, the pressure changes by +1.39 and −1.23 GPa, which is a bulk modulus of 65.4 GPa. Each 1% of volume changes a by 0.57%, b by 0.21% and c by 0.20%, and the angles too.", "The r²SCAN+U gap changes by +30 meV when squeezed and by −41 meV when stretched. Those make no single slope. The squeezed side alone gives a dE/d ln V of −1.48 eV and the stretched side −2.06, and neither counts as a result.", "The least direct gap changes by +30 meV when squeezed and by −41 meV when stretched. Those make no single slope. The squeezed side alone gives a dE/d ln V of −1.48 eV and the stretched side −2.06, and neither counts as a result.", "The integral of the spin density's size, which is 0.79 μB per atom, changes by −0.06% when squeezed and by +0.06% when stretched, so d ln m/d ln V is 0.03."]}, "run_times": {"this_property": ["r²SCAN+U relaxation in a fixed cell, 9 runs (120 atoms, 30 k-points, spin-polarised): from 7.4 min (3 steps) to 15 min (5 steps) on 16 vCPUs (AMD EPYC), summing to 1.7 h.", "r²SCAN+U single point with band energies, 3 runs (120 atoms, 30 k-points, bands at 34 k-points, spin-polarised): 7.4 to 12 min each on 16 vCPUs (AMD EPYC), summing to 28 min.", "Together these used 34 vCPU-hours."]}}